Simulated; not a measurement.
{"formula": "Hf5Te4", "space_group": "I4/m", "property": "surface energy and work function", "of": {"face": "(1 1 0)", "termination": "Te, with Hf at 0.12 Å beneath it as cut"}, "method": {"name": "r²SCAN on a slab", "program": "dft", "known_error": "In our r²SCAN tests, work functions were 0.2 eV too low on average and up to 0.7 (37 faces of 16 crystals), and five elements' mean surface energies within 21% of measurement; compounds' are untested."}, "notes": ["The surface stress is rough: in our test on one face of a metal, it went from 0.8 to 1.9 N/m with the mesh and the thickness.", "The cut breaks 6.9 Hf–Hf (3.43 Å) and 6.9 Hf–Te (2.91 Å) bonds per nm², for the two new faces together.", "The slab is bare and stoichiometric. A learned potential (PET-OMat) chose its cut and starting positions, from which r²SCAN relaxed it. A reconstruction may have been missed, and no other thickness was tried.", "The values leave out spin–orbit coupling."], "values": {"surface_energy_J_per_m2": 0.53, "work_function_eV": 3.47, "tensile_surface_stress_averaged_over_directions_N_per_m": -0.7, "outer_atoms_move_out_from_slab_middle_A": {"Te": 0.02}}, "structure": {"cell": {"a": 10.708, "c": 3.802}, "sites": [["Hf", "2a", 0, 0, 0], ["Hf", "8h", 0.3106, 0.3691, 0], ["Te", "8h", 0.0524, 0.2836, 0]], "relaxed_in": "r²SCAN", "starting_structure": "a calculated one from the Materials Project", "slab": {"atoms": 18, "thickness_A": 15.1, "surface_cell": {"a": 3.8, "b": 7.81, "gamma": 75.9}}}, "ground_state": {"method": "r²SCAN", "program": "dft", "energy_above_hull_meV_per_atom": 27, "magnetic_order": "none"}, "run_times": {"this_property": ["The learned potential PET-OMat, first guess at the structure, which DFT may not use (9 atoms): 10 s on 4 vCPUs (AMD EPYC).", "The learned potential PET-OMat, screening and relaxations of candidate slabs, 3 runs (at most 112 atoms): from 40 s (1 face) to 2.1 min (14 faces) on 16 vCPUs, summing to 3.5 min.", "r²SCAN relaxation in a fixed cell, 3 runs (cell with vacuum): from 30 s (18 atoms, 50 k-points, 5 steps) to 2.6 min (36 atoms, 30 k-points, 6 steps) on 16 vCPUs (AMD EPYC), summing to 4.3 min.", "r²SCAN single point, 6 runs: from 40 s (18 atoms, 105 k-points, cell with vacuum) to 99 s (36 atoms, 60 k-points, cell with vacuum) on 16 vCPUs (AMD EPYC), summing to 6.0 min.", "Together these used 3.7 vCPU-hours.", "These runs were for 3 cuts of its faces together."]}}